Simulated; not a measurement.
{"what": "One H atom of 5 eV hits bare TiN(100), along the normal, as an ion from a plasma would", "aimed_at": "point 1 of an evenly scattered sequence", "series": "Other records change one of the energy, the projectile, the angle, the aim and the surface.", "method": "Born–Oppenheimer dynamics on r²SCAN forces from plane-wave PAW DFT in VASP, at a cutoff of 400 eV, with the PAW files Ti_sv_GW, N_GW_new and H_GW, the Γ point, Gaussian smearing of 0.2 eV and no dipole correction. Our script moved the atoms by velocity Verlet, with a varying time step. The slab was relaxed in r²SCAN, to forces of 0.03 eV/Å, and starts at rest, with no thermal or zero-point motion. The H arrives as a neutral atom with 5 eV far from the surface, and stands for an ion that has been neutralised on its way in. It starts 1.2 Å beyond a bond's length, without spin, which the metal would soon quench, and at the speed that gives the total energy of the spin-polarised atom far away. The atoms at the slab's back are on weak springs, with friction and a mass of at least 16 daltons, so that they take up the shock as a deep solid would. Atoms over 5.3 Å to the side of the first contact have a weaker friction, which takes up what would have spread sideways, unless the projectile has touched them or they're off their sites. Spin-polarised states are tried as atoms come loose, but only for H and for those with two or more unpaired electrons when free, and not always for fast ones, which can be taken out from 1 Å beyond a bond's length. If a trial's state is lower, and the atom or group that gains the moment is loose, that gets the difference back as motion, having been pulled back by too high a state. Otherwise the difference is lost. Whatever comes clear of the slab is taken out of the cell, and its energy is corrected for the rest of its way by calculating it and the slab apart. The run ends 60 fs after the last atom had 1 eV or was on its way out, or at a limit of time or steps. It goes on for up to 510 fs after the hardest collision while a halogen, or a projectile heavier than He, is driven in and most of the energy is potential, since it may then rebound. If a bond has changed, an atom other than H is over 2 Å from its place, or the slab has gained or lost an atom, it's then relaxed with its back held, which is a sudden quench. Any fall to another spin state that VASP made by itself, between trials, counts in the total's error.", "surface": "The slab was cut from the bulk crystal, with 4 atomic layers. The lowest 2 are held at the bulk's places. For this impact it was repeated sideways, to 2.5 times the area and thickened by 2.1 Å of its crystal. The cell is Ti₁₀₀N₁₀₀, over 178 Å², and 8.5 Å thick. Here only 40 atoms count as its back, and the rest are free.", "known_errors": "This is one trajectory, and no yield or mean. The first collision changes smoothly with the aim and the energy, but what leaves and what damage stays can change wholly with a shift of a few tenths of an Å, as a real surface's vibrations would bring. The surface is undamaged, where one under a plasma is soon disordered. The electrons stay in their ground state, so an ion's neutralisation energy and any heating of the electrons are left out. Along the part of its path that lies no more than 1 Å outside the slab, Lindhard and Scharff's formula puts the projectile's loss to them at 0.5 eV (11% of its energy), which is only a rough guide for so slow an atom. For H on a metal the loss to the electrons may well be larger than the loss to the atoms that is calculated here: in simulations with electronic friction, H of 2.76 eV on W(110) gave the atoms only 3 to 16% of its mean loss (Martin-Barrios et al., Phys. Chem. Chem. Phys. 24, 20813 (2022)). The usual cells' sizes and frictions were tested with the learned potential NEP89 and a ZBL repulsion, on 780 impacts of Ar at 25 to 75 eV on 13 surfaces, against cells of about 800 to 1,500 atoms, which for the amorphous ones were wider but no deeper. The projectile's fate was the same in 97%, and the energy that it kept differed by a mean 0.4% of the impact's. Where either cell lost an atom off its top, both lost as many in about 70%. The counts of broken bonds differed by 28% of their mean. This sort of impact hasn't been checked against measurements.", "doubts": ["Some of these results are doubtful; see the notes after them."], "depths": "Depths count down from the host's top, which is the highest atom of its own elements in the slab at rest, outside any loose molecule, and are negative above that. Bonds are judged by distance.", "first_atoms_near_the_line_of_flight_in_r²SCAN": [{"atom": "N", "depth_Å": 0.0, "off_the_line_by_Å": 1.08, "bonded_to": "5 Ti", "its_shortest_bond_Å": 2.12, "Bader_charge_e": -1.77}, {"atom": "Ti", "depth_Å": 0.18, "off_the_line_by_Å": 1.12, "bonded_to": "5 N", "its_shortest_bond_Å": 1.99, "Bader_charge_e": 1.83}, {"atom": "Ti", "depth_Å": 2.18, "off_the_line_by_Å": 1.08, "bonded_to": "6 N", "its_shortest_bond_Å": 2.11, "Bader_charge_e": 1.76}, {"atom": "N", "depth_Å": 2.16, "off_the_line_by_Å": 1.12, "bonded_to": "6 Ti", "its_shortest_bond_Å": 1.99, "Bader_charge_e": -1.83}], "outcome_in_r²SCAN": "The H is reflected, and keeps 3.47 eV (69.4% of its energy). Nothing else leaves within 91 fs. No bond is left broken or new.", "the_trajectory_in_r²SCAN": {"fs": 91, "steps": 117, "the_projectile's_greatest_depth_Å": -0.06, "its_closest_approaches_Å": {"N": 0.88, "Ti": 1.17}, "falls_to_a_lower_electronic_state": ["0.02 eV at 24 fs, of which 0.02 went back into motion"], "what_came_clear": [{"what": "H", "through": "the top", "clear_after_fs": 29, "kinetic_energy_far_away_eV": 3.47, "degrees_from_the_normal": 33, "turned_by_degrees": 147, "cost_of_the_rest_of_its_way_when_taken_out_eV": 0.25}], "greatest_kinetic_energy_of_one_of_the_slab's_atoms_eV": {"Ti": {"in_the_trajectory": 0.46, "from_a_head-on_collision_of_two_free_atoms": 0.4}, "N": {"in_the_trajectory": 0.45, "from_a_head-on_collision_of_two_free_atoms": 1.25}}, "where_the_energy_is_at_the_end_eV": {"the_motion_of_all_that_left": 3.47, "the_motion_of_all_that_stayed": 0.72, "potential_energy": 0.58, "taken_up_by_friction": 0.04, "lost_in_changes_of_electronic_state": 0.0, "lost_by_the_total's_error": 0.17}, "some_steps": {"columns": ["fs", "the projectile's depth, Å", "its kinetic energy, eV", "its nearest atom, Å", "the slab's kinetic energy, eV", "the potential energy, eV"], "rows": [[0.3, -2.61, 5.49, "N 2.83", 0.0, -0.49], [2.2, -1.98, 5.84, "N 2.26", 0.01, -0.85], [4.1, -1.35, 5.92, "N 1.77", 0.03, -0.97], [6.0, -0.73, 4.2, "Ti 1.35", 0.06, 0.72], [8.7, -0.22, 3.23, "N 1.06", 0.16, 1.58], [11.2, -0.07, 2.92, "N 0.92", 0.43, 1.6], [13.0, -0.09, 0.45, "N 1.09", 0.61, 3.93], [15.2, -0.31, 3.02, "N 0.94", 0.89, 1.03], [19.7, -1.37, 3.86, "N 1.51", 1.01, 0.07], [22.0, -1.9, 3.83, "N 2.04", 0.87, 0.22], [24.3, -2.45, 3.92, "N 2.62", 0.73, 0.27], [28.9, -3.53, 3.72, "N 3.82", 0.51, 0.67], [71.2, null, null, null, 0.88, 0.46]]}}, "the_hardest_collision": {"about": "The step with the greatest force on the projectile, before anything had left. Its potential energy counts from the slab at rest and the projectile far away, and is a single point in each method on r²SCAN's structures. ", "fs": 13.0, "depth_Å": -0.09, "nearest_atom": "N", "distance_Å": 1.09, "r²SCAN_force_eV_per_Å": 16.7, "the_projectile's_kinetic_energy_eV": 0.45, "potential_energy_eV": {"r²SCAN": 3.94, "r²SCAN+rVV10": 3.9, "PBEsol": 3.55, "RPBE": 4.11}, "the_methods'_spread": "0.56 eV, which is 11% of the impact's energy"}, "starting_structure": {"about": "36 atoms at and beneath the first contact, relaxed in r²SCAN. All places are in Cartesian Å, with x and y from the aim, and z from the host's top. The line of flight crosses x = y = 0 at z = 1.98.", "cell": [[12.673, 4.224, 0.0], [-4.224, 12.673, 0.0], [0.0, 0.0, 22.5]], "atoms": ["N -1.04 -0.31 0.00", "N 1.08 1.80 0.00", "N 1.08 -2.43 0.00", "N 3.19 -0.31 0.00", "N -3.15 1.80 0.00", "N -3.15 -2.43 0.00", "N -1.04 3.91 0.00", "N -1.04 -4.54 0.00", "Ti 1.08 -0.31 -0.18", "Ti -1.04 1.80 -0.18", "Ti -1.04 -2.43 -0.18", "Ti -3.15 -0.31 -0.18", "Ti 3.19 1.80 -0.18", "Ti 3.19 -2.43 -0.18", "Ti 1.08 3.91 -0.18", "Ti 1.08 -4.54 -0.18", "N 1.08 -0.31 -2.16", "N -1.04 1.80 -2.16", "N -1.04 -2.43 -2.16", "N -3.15 -0.31 -2.16", "N 3.19 1.80 -2.16", "N 3.19 -2.43 -2.16", "N 1.08 3.91 -2.16", "Ti -1.04 -0.31 -2.18", "Ti 1.08 1.80 -2.18", "Ti 1.08 -2.43 -2.18", "Ti 3.19 -0.31 -2.18", "Ti -3.15 1.80 -2.18", "Ti -3.15 -2.43 -2.18", "Ti -1.04 3.91 -2.18", "Ti 1.08 -0.31 -4.26", "Ti -1.04 1.80 -4.26", "Ti -1.04 -2.43 -4.26", "N -1.04 -0.31 -4.28", "N 1.08 1.80 -4.28", "N 1.08 -2.43 -4.28"]}, "notes_on_the_results": {"doubts": ["The total energy's final error, of 0.17 eV (3% of the impact's energy), is over a tenth of the little that the projectile lost."]}, "run_times": ["r²SCAN relaxation in VASP, 2 runs (200 atoms): 3,911 to 8,617 s each on 32 vCPUs (AMD EPYC).", "single points of a free atom or molecule in VASP, in several spin states (r²SCAN) (1 atoms): 30 s on 16 vCPUs (AMD EPYC).", "a leg of a r²SCAN trajectory in VASP, 4 runs (201 atoms): 12,207 to 25,643 s each on 32 vCPUs (AMD EPYC, Intel Xeon).", "single points in VASP (r²SCAN, r²SCAN+rVV10, PBEsol, RPBE), 2 runs (200 to 201 atoms): 2,329 to 2,340 s each on 32 vCPUs (AMD EPYC, Intel Xeon).", "single points of a free atom or molecule in VASP, in several spin states (r²SCAN, r²SCAN+rVV10, PBEsol, RPBE) (1 atoms): 65 s on 16 vCPUs (AMD EPYC).", "r²SCAN single point in VASP, with Bader's charges by critic2 (200 atoms): 1,158 s on 32 vCPUs (AMD EPYC)."]}